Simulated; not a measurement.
{"formula": "Ca3P4", "space_group": "Fdd2", "property": "electronic permittivity and Born charges", "method": {"name": "HSE06 perturbation theory, with the ions held, on the structure from r²SCAN", "program": "dft", "known_error": "In our tests of HSE06 on 19 crystals without moments, the electronic permittivity was typically 2% from the measured one, and at worst 35% too low."}, "notes": ["The indices and the reflectance, at normal incidence, hold well below the gap and above the vibrations, and the polarisability is by Clausius and Mossotti's relation. A single permittivity is a mean over directions, and the single index and the reflectance follow from the mean electronic permittivity. The principal indices are listed lowest first, and the birefringence is their spread.", "Tensors have x along a and y in the plane of a and b, and a Born tensor is that of the atom at its site's listed position, with a row for each direction of the field. An element's sites are numbered in the structure's order.", "The structure's stability wasn't tested in HSE06."], "caution": "Some of these results are doubtful; see the notes after them.", "values": {"electronic_permittivity": 8.76, "refractive_index": 2.96, "principal_refractive_indices": [2.794, 2.874, 3.195], "birefringence": 0.401, "reflectance_below_the_gap": 0.245, "electronic_polarisability_Å3_per_formula_unit": 26.9, "electronic_permittivity_tensor": [[10.2, 0, 0], [0, 8.26, 0], [0, 0, 7.81]], "born_charges_e": [{"site": "Ca1", "mean": 2.22, "tensor": [[1.64, -0.94, 0], [-0.29, 2.22, 0], [0, 0, 2.8]]}, {"site": "Ca2", "mean": 2.4, "tensor": [[2.6, 0.14, 0.35], [-0.31, 2.48, 0.27], [0.27, 0.38, 2.11]]}, {"site": "P1", "mean": -1.0, "tensor": [[-0.73, 0.76, -0.57], [0.2, -1.08, -0.75], [-0.47, -0.53, -1.18]]}, {"site": "P2", "mean": -2.51, "tensor": [[-2.69, 0.54, -0.86], [0.32, -2.51, 0.44], [-0.19, 0.11, -2.32]]}]}, "structure": {"cell": {"a": 13.7, "b": 16.463, "c": 5.55}, "sites": [["Ca", "8a", 0, 0, 0], ["Ca", "16b", 0, 0.168, 0.481], ["P", "16b", 0.0833, 0.4991, -0.0003], ["P", "16b", 0.088, 0.3283, 0.4908]], "relaxed_in": "r²SCAN", "starting_structure": "a guess, made by putting other elements into another crystal's structure, and relaxing or resizing it with learned potentials"}, "ground_state": {"method": "r²SCAN", "program": "dft", "energy_above_hull_meV_per_atom": 25, "magnetic_order": "none"}, "notes_on_the_results": {"notes": ["Where the gap without exact exchange is narrow or closed, as it is here, HSE06's electronic permittivity can be far off.", "The remaining notes are on the crystal's structure and ground state.", "At its size, the gap in r²SCAN is typically 20 to 40% too narrow, by our tests, and can be under half the real one."]}, "run_times": {"this_property": ["HSE06 single point (14 atoms, 24 k-points): 17 s on 16 vCPUs (AMD EPYC).", "HSE06 DFPT permittivity and Born charges with their ground state (14 atoms, 24 k-points, further k-points of its own for the field's response): 2.1 min on 32 vCPUs (Intel Xeon).", "Together these used 72 vCPU-minutes."]}}